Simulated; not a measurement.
{"fragment": "SiF", "formula": "SiF", "face": "Rh(211)", "about": "Part of a network of reactions for the thermal atomic layer deposition of Rh on itself. The slab was cut from the crystal at rev-vdW-DF2's lattice (a = 3.811 Å), and is 8.4 Å thick, with its lowest 50% of atoms held. It has (111) terraces three atoms wide, between (100) steps. In rev-vdW-DF2's tests of this slab with Cl, CO and an adatom, a finer k-mesh than the energies' moved an energy of adsorption by up to 0.02 eV (1.3%), a wider cell (where the site was the same) by 0.006 eV (0.4%), and more held layers by 0.03 eV (1.7%), where the percentages are of those energies' mean size. The clean slab has no moment in rev-vdW-DF2, but r²SCAN+rVV10 has a magnetic state that is 2 meV an atom lower, which isn't used.", "method": "Plane-wave PAW DFT. rev-vdW-DF2 made the structures and vibrations, from starts that learned potentials proposed, and r²SCAN+rVV10, optB88-vdW and RPBE are single points on those structures. optB88-vdW is close kin to rev-vdW-DF2, so their agreement shows little, and RPBE has no dispersion, so it binds large fragments too weakly. A star marks what is adsorbed. Each fragment is alone in its cell on a clean face, where a film that grows is crowded and rough. Energies are electronic, with no zero-point energy unless they say so. The slab is Rh72, with its lowest 36 atoms held, in a cell of 1.07 nm² by 25 Å, with a dipole correction. Its k-mesh is 2×2 shifted for structures and 3×3 for energies, which are extrapolated from a Gaussian smearing of 0.2 eV. Each energy had a search for lower electronic states. rev-vdW-DF2's also tested for a magnet, and the other methods have spin only where it found one. Free molecules and solids were relaxed in rev-vdW-DF2 too, in cells and meshes of their own, and each method has one cutoff for them and the slab. Atoms count as bonded within 1.22 times the sum of their covalent radii plus 0.1 Å, and hollows of different stacking aren't told apart. Wavenumbers are with the slab held still, so by the reduced mass the stretch of a bond to one of its atoms is too low, by up to about half where that atom is much the lighter.", "search": "The learned potential PET-MAD relaxed 40 starts, which were made by docking it at random sites. It then tried 16 changes to the lowest. Another learned potential relaxed 48 more starts. DFT relaxed 2 of the proposed structures.", "known_errors": ["Against 9 binding energies of H, O and small molecules on Ru, Rh and Ir, derived from measurements, the mean absolute error was 0.33 eV (29% of the mean size) in rev-vdW-DF2, 0.49 (43%) in r²SCAN+rVV10, 0.33 (29%) in optB88-vdW and 0.29 (25%) in RPBE. In rev-vdW-DF2, all of them were too strong. RPBE's error is mostly that of NH₃ and two alkanes, which it binds too weakly or not at all. In rev-vdW-DF2, 7 differences between them of over 0.2 eV (0.61 on average) were 25% off, and 100% had the right sign. So rev-vdW-DF2 missed our pass mark (0.2 eV and 25%, with differences under 50% off and 85% right in sign). Trends between faces are barely tested. No measured case had a halogen, a precursor or a large ligand, or was on Mo or a compound.", "A random 75 early fragments were searched again, about three times as hard and from another seed. In rev-vdW-DF2 that found a state over 0.1 eV lower (3% of a mean formation energy) in 6 of them, by at most 0.8 eV. The larger ones among them had had about 50 to 65 starts on PET-MAD, where later ones have 112."], "formation_energy_eV": {"reaction": "HF(g) + SiH4(g) → SiF* + 2.5 H2(g)", "rev-vdW-DF2": -3.89, "r²SCAN+rVV10": -4.23, "optB88-vdW": -3.77, "RPBE": -3.28, "range": "0.95 eV, 25% of their mean size (0.46 eV without RPBE)", "signs": "agree"}, "in_rev-vdW-DF2": {"bonded": "Si to 5 Rh", "bonds_to_the_slab_Å": {"Si2–Rh(s)": [2.38, 2.38, 2.41, 2.41, 2.84]}, "own_bonds_Å": {"F1–Si2": 1.61}, "bader_charge_e": 0.59, "bader_charges_e": {"F1": -0.86, "Si2": 1.46}, "work_function_eV": {"clean": 5.15, "with_it": 5.4}, "d_band_centre_of_the_bonded_atoms_when_clean_eV": -1.76, "largest_move_of_a_slab_atom_Å": 0.05, "wavenumbers_cm-1": "110 123 225 250 258 832", "poses_and_their_eV_above_it_on_the_structures_mesh": [["Si to 5 Rh", 0.0], ["Si to 3 Rh", 0.69]], "structure_Å": "F1 0.00 0.00 2.01; Si2 -0.43 -0.52 0.55; Rh(s) -1.26 0.64 -1.35; Rh(s) 0.88 -1.11 -1.35; Rh(s) 1.19 1.46 -0.68; Rh(s) -0.59 -2.87 0.03; Rh(s) -2.69 -1.15 0.03"}, "run_times": ["a search for a fragment's poses with the learned potential PET-MAD (74 atoms): 165 s on 16 vCPUs (Intel Xeon).", "relaxations with a learned potential, and not DFT (74 atoms): 6 s on one shared H100.", "rev-vdW-DF2 relaxation of a slab, 3 runs (72 to 74 atoms): 34 to 158 s each on 16 vCPUs (AMD EPYC, Intel Xeon).", "rev-vdW-DF2 single point on a slab, with a search for lower electronic states, 3 runs (72 to 74 atoms): 25 to 591 s each on 16 vCPUs (AMD EPYC, Intel Xeon).", "r²SCAN+rVV10 single point on a slab, with a search for lower electronic states, 2 runs (72 to 74 atoms): 122 to 211 s each on 16 vCPUs (AMD EPYC).", "optB88-vdW single point on a slab, with a search for lower electronic states, 2 runs (72 to 74 atoms): 38 to 89 s each on 16 vCPUs (AMD EPYC).", "RPBE single point on a slab, with a search for lower electronic states, 2 runs (72 to 74 atoms): 29 to 41 s each on 16 vCPUs (AMD EPYC).", "rev-vdW-DF2 force constants of an adsorbate by finite differences in the DFT code (74 atoms): 365 s on 16 vCPUs (Intel Xeon)."]}